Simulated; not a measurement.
{"formula": "Pb", "space_group": "Fm-3m", "property": "relaxed structure and formation energy", "method": {"name": "r²SCAN", "program": "dft", "known_error": "On elements in our tests, it missed measured volumes by 1.5% on average. Its competing phases and elements may have used any of our builds. Put on one zero, their energies agreed within 0.13 meV per atom in nine of ten, but about one magnetic run in fifty ended in another state."}, "notes": ["A learned potential took the relaxation's first steps, and DFT finished it. No distortion of lower symmetry was looked for, except any that an order of spins or orbitals brings, so the crystal may be unstable against one.", "The hull is built from a list of measured and predicted phases of these elements, in the same method. Most of those were relaxed by a learned potential and then loosely by DFT, which in a few left the potential's cell as it was.", "Without spin–orbit coupling, which lowers free atoms of Tl, Pb, Bi and Po, the cohesive energy is too high.", "The states at the Fermi level are averaged over about 0.1 eV.", "The formation energy is relative to fcc Pb."], "caution": "Some of these results are doubtful; see the notes after them.", "values": {"formation_energy_eV_per_atom": 0.0, "energy_above_hull_meV_per_atom": 0, "cohesive_energy_eV_per_atom": 2.82, "band_gap_eV": 0.0, "states_at_fermi_level_per_eV_per_atom": 0.49, "unenhanced_sommerfeld_coefficient_mJ_per_K2_per_mol_of_atoms": 1.16, "density_g_per_cm3": 11.03, "volume_Å3_per_atom": 31.18, "magnetic_order": "none", "band_gap_with_spin_orbit_eV": 0.0, "states_at_fermi_level_with_spin_orbit_per_eV_per_atom": 0.53, "dimensions_of_bonding": 3, "is_polar": false, "nearest_neighbours_Å": {"Pb–Pb": 3.53}, "neighbours": {"Pb": "12 Pb at 3.53 Å [cuboctahedron]"}}, "measured": ["Measured at an unlisted temperature: a = 4.950 Å (Bouad et al., Journal of Solid State Chemistry 173, 189, 2003; COD 1531228). The relaxed volume is 2.9% larger.", "The measured positron lifetime in the perfect crystal is 200 ps (quoted by Zhang et al., arXiv:1505.00340, 2015).", "The measured bulk modulus is 44.7 GPa (quoted by Burakovsky et al., arXiv:cond-mat/0004011, 2000).", "The measured isotropic shear modulus is 11.3 GPa, the geometric mean of Voigt's and Reuss's estimates, extrapolated to 0 K, by ultrasonic pulse echo, on single crystals (assessed by Mizzi et al., arXiv:2412.07857, 2024).", "The measured Debye temperature is 105 K, in the low-temperature limit (quoted by Chen and Sundman, Acta Materialia, 2001).", "The measured melting point is 601 K (quoted by Naplekov and Yanovsky, arXiv:2508.06308, 2025).", "The measured heat capacity is 26.4 J/(K·mol of atoms), at 298 K (quoted by the CRC Handbook of Chemistry and Physics, 2000).", "The measured standard entropy is 64.8 J/(K·mol of atoms), at 298 K (quoted by the CRC Handbook of Chemistry and Physics, 2000).", "The measured linear thermal expansion is 29 × 10⁻⁶/K, at 293 K, from a compilation of the literature (assessed by Corruccini and Gniewek, NBS Monograph 29, 1961).", "The measured Grüneisen parameter is 2.65, at about 298 K, from expansion, elasticity and heat capacity (assessed by Hofmeister, Materials, 2021).", "The measured resistivity is 20.8 μΩ cm, at 293 K (quoted by Wikipedia).", "The measured plasma energy is 7.36 eV, from a Drude fit to permittivity (assessed by Ordal et al., Applied Optics, 1985).", "The measured electron–phonon coupling is 1.55, by tunnelling (quoted by Savrasov and Savrasov, arXiv:cond-mat/9604124, 1996).", "The measured superconducting critical temperature is about 7.2 K (quoted by Deemyad and Schilling, arXiv:cond-mat/0304598, 2003).", "The measured Sommerfeld coefficient is 2.98 mJ/K² per mole of formula units (quoted by Wikipedia).", "The measured work function is 4.25 eV, on a polycrystal (quoted by Tran et al., arXiv:1902.07811, 2019).", "The measured elastic constants are C₁₁ = 49.5 GPa, C₁₂ = 42.3 GPa and C₄₄ = 14.9 GPa, at room temperature, on a single crystal (quoted by Yousefpour and Bhattacharya, arXiv:2612.09144, 2026).", "Measured: Sommerfeld coefficient 2.97 mJ/(K²·mol of atoms) (normal state, low-temperature heat capacity).", "Measured: Sommerfeld coefficient 3.1 mJ/(K²·mol of atoms) (α, A1).", "Measured: cohesive energy 195 kJ/mol (atomisation enthalpy).", "Measured: cohesive energy 195 kJ/mol.", "Measured: cohesive energy 2.04 eV per atom (0 K).", "Measured: density 11.35 g/cm³ (rolled).", "Measured: density 11.34 g/cm³ (cast).", "Measured: density 11.3 g/cm³ (300 K).", "Measured: volume 30.33 Å³/atom (diffraction).", "Measured: volume 30.32 Å³/atom (diffraction)."], "structure": {"cell": {"a": 4.997}, "sites": [["Pb", "4a", 0, 0, 0]], "relaxed_in": "r²SCAN", "before_relaxation": {"source": "a calculated one from the Materials Project", "space_group": "C2/m", "cell": {"a": 6.077, "b": 3.501, "c": 6.452, "beta": 109.14}, "sites": [["Pb", "4i", 0.0915, 0, 0.2737]]}}, "notes_on_the_results": {"notes": ["The values with spin–orbit coupling rest on a further run, with no atom moved. All the others leave it out. The coupling's change in the states at the Fermi level is only rough, above all near a band's edge, since its tetrahedra aren't corrected for the bands' curvature.", "The crystal's relaxation moved far from the starting structure.", "The crystal's relaxation began in space group C2/m with 2 atoms in the primitive cell, and ended within 0.03 Å of the higher symmetry of space group Fm-3m.", "Another structure of this formula, one from the Materials Project in space group P6_3/mmc, lies 8 meV per atom above the crystal.", "The relaxed crystal is itself among the listed phases, one from the Materials Project, and the Materials Project or the COD lists a sample in its space group.", "No moments survive from a start with parallel spins."]}, "run_times": {"relaxation_and_ground_state": ["r²SCAN single point, 2 runs (spin-polarised): 5 s (1 atom, 300 k-points) and 7 s (2 atoms, 147 k-points) on 4 vCPUs (AMD EPYC).", "r²SCAN relaxation, 3 runs (2 atoms): from 12 s (1,372 k-points, 5 steps) to 18 s (3,610 k-points, 5 steps) on 16 vCPUs (AMD EPYC), summing to 44 s.", "r²SCAN relaxation, 2 runs (1 atom): 18 s (19×19×19 k-mesh, 4 steps) and 20 s (14×14×14 k-mesh, 5 steps) on 4 vCPUs (AMD EPYC).", "r²SCAN single point with band energies (1 atom, 11×11×11 k-mesh, bands at 1,028 k-points): 8 s on 4 vCPUs (AMD EPYC).", "r²SCAN single point with density of states (1 atom, 16×16×16 k-mesh): 13 s on 4 vCPUs (AMD EPYC).", "r²SCAN+SOC single point with density of states (1 atom, 16×16×16 k-mesh): 10 s on 16 vCPUs (AMD EPYC).", "Together these used 19 vCPU-minutes."]}}